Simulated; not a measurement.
{"formula": "La2Pt4Sn3Bi", "space_group": "P-4m2", "property": "Bader charges", "method": {"name": "r²SCAN, with Bader's analysis of the density", "program": "our DFT code", "known_error": "In our tests on over 100 crystals, our DFT code's and VASP's mean charges of an element differed by 0.01 e in the median, and by about 0.3 e at most, in perchlorates, where our DFT code's match a calculation with all the electrons."}, "notes": ["Sites are numbered by element in the order of the structure's list, and are given only where an element's atoms differ by 0.05 e or more.", "A Bader charge is not an oxidation state: in a salt it's usually smaller, and in an alloy it also counts how the atoms share the space.", "Our own script averages the atoms' charges, and gives any maximum of the density on a bond between two like atoms of a non-metal or metalloid to those atoms.", "Electrons between the atoms, as in an electride, count as an atom's unless the density has a maximum there.", "The values leave out spin–orbit coupling."], "structure": {"cell": {"a": 4.691, "c": 10.64}, "sites": [["La", "2g", 0, 0.5, 0.2339], ["Pt", "1a", 0, 0, 0], ["Pt", "1b", 0.5, 0.5, 0], ["Pt", "2g", 0, 0.5, 0.6338], ["Sn", "1c", 0.5, 0.5, 0.5], ["Sn", "2g", 0, 0.5, 0.8779], ["Bi", "1d", 0, 0, 0.5]], "relaxed_in": "r²SCAN", "starting_structure": "a calculated one from the Alexandria database"}, "values": {"mean_charges_e": {"La": 1.66, "Pt": -1.27, "Sn": 0.48, "Bi": 0.32}, "charges_of_unlike_sites_e": {"Pt1": -1.19, "Pt2": -1.18, "Pt3": -1.36, "Sn1": 0.42, "Sn2": 0.51}, "mean_basin_volumes_Å3": {"La": 23.3, "Pt": 25.8, "Sn": 20.2, "Bi": 23.8}}, "ground_state": {"method": "r²SCAN", "program": "our DFT code", "energy_above_hull_meV_per_atom": 78, "magnetic_order": "none"}, "run_times": {"this_property": ["Our DFT code, r²SCAN single point with Bader charges (10 atoms, 384 k-points): 63 s on 4 vCPUs (Intel Xeon)."]}}